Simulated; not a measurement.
{"formula": "Eu2W3O12", "space_group": "C2/c", "property": "relaxed structure and ground state", "method": {"name": "r²SCANh", "program": "dft", "in_general": "The crystal is relaxed with density functional theory in a plane-wave PAW code, using r²SCANh, a hybrid of r²SCAN with a tenth of exact exchange, with spin. DFT starts from a learned potential's guess (PET-MAD or PET-OMat) where that lies near the starting structure, and from the starting structure too where the guess goes far. A few collinear magnetic orders are tried wherever a moment survives, and the relaxation keeps the starting symmetry unless such an order lowers it. All this is at 0 K, for perfectly ordered crystals, without zero-point energy, spin–orbit coupling, a Hubbard U or long-range dispersion forces. Here r²SCAN relaxes each crystal first and searches its magnetic orders. r²SCANh then relaxes it again on a coarser k-mesh, and its energy is corrected to the usual mesh by the change that r²SCAN shows between the two. That leaves an error of about 2 meV per atom in an insulator, and up to 20 in a metal. Where both functionals give a crystal no moments and a gap of over 0.15 eV, and r²SCAN shows that the coarser mesh displaces its structure, that is corrected in the same way."}, "notes": ["Eu's 4f electrons are in the valence. Functionals often place such levels poorly, and we haven't tested r²SCANh on them."], "caution": "Some of these results are doubtful; see the notes after them.", "values": {"volume_Å3_per_atom": 13.89, "density_g_per_cm3": 7.37, "formation_energy_eV_per_atom": -2.638, "band_gap_eV": 2.21, "least_direct_gap_eV": 2.22, "magnetic_order": "ferromagnetic", "net_spin_moment_μB_per_formula_unit": 12.0, "largest_atomic_spin_moment_μB": 5.92}, "structure": {"cell": {"a": 7.662, "b": 11.397, "c": 11.458, "beta": 109.28}, "sites": [["Eu", "8f", 0.1644, 0.1232, 0.0928], ["W", "4e", 0, 0.8675, 0.25], ["W", "8f", 0.1456, 0.3927, 0.5536], ["O", "8f", 0.0551, 0.2836, 0.4438], ["O", "8f", 0.0575, 0.464, 0.9209], ["O", "8f", 0.1262, 0.2104, 0.8897], ["O", "8f", 0.1376, 0.046, 0.4565], ["O", "8f", 0.1664, 0.0428, 0.7203], ["O", "8f", 0.2252, 0.3191, 0.6983]], "relaxed_in": "r²SCANh", "starting_structure": "a measured one from the Crystallography Open Database", "before_relaxation": {"space_group": "C2/c", "cell": {"a": 7.676, "b": 11.463, "c": 11.396, "beta": 109.63}, "sites": [["Eu", "8f", 0.1662, 0.1232, 0.0934], ["W", "4e", 0, 0.8682, 0.25], ["W", "8f", 0.1452, 0.3935, 0.5507], ["O", "8f", 0.052, 0.286, 0.442], ["O", "8f", 0.053, 0.459, 0.923], ["O", "8f", 0.132, 0.208, 0.888], ["O", "8f", 0.141, 0.05, 0.462], ["O", "8f", 0.161, 0.045, 0.721], ["O", "8f", 0.222, 0.32, 0.695]]}}, "measured": ["Measured at an unlisted temperature: a = 7.676 Å, b = 11.463 Å, c = 11.396 Å and β = 109.63° (Templeton and Zalkin, Acta Crystallographica 16, 762, 1963; COD 2310499). The relaxed volume is the same. In the measured cell, the relaxed fractional coordinates put every atom within 0.08 Å of its measured place."], "notes_on_the_results": {"notes": ["Relaxed Eu₂W₃O₁₂: space group C2/c, 34 atoms in the primitive cell, 13.89 Å³ per atom, 7.37 g/cm³", "Neighbours: Eu has 8 O at 2.35 to 2.46 Å [distorted EuO₈ triangular dodecahedron]. W1 has 4 O (2 at 1.75 and 2 at 1.81 Å) [WO₄ tetrahedron, angles 104 to 121°]. W2 has 5 O (4 at 1.74 to 1.86 and 1 at 2.18 Å). O1, O5 and O6 have 1 W at 1.74 to 1.78 Å and 1 Eu at 2.35 to 2.43 Å. O2 has 2 W at 1.86 and 2.18 Å (107° apart) and 1 Eu at 2.40 Å. O3 and O4 have 1 W at 1.81 to 1.84 Å and 2 Eu at 2.36 to 2.46 Å. The shortest W–W distance is 3.26 Å, Eu–W 3.67 Å and Eu–Eu 3.90 Å.", "Formation energy: −2.638 eV per atom, from distorted bcc Eu (space group Cmme, antiferromagnetic in the lowest state that our search found in r²SCANh), bcc W (space group Im-3m) and O₂ molecules.", "A moment of about 6 μB marks Eu as trivalent, or nearly so. The real trivalent ion has no moment in its ground state, since its orbital moment, which is left out here, cancels its spin. Functionals also tend to put its one empty majority-spin 4f level too low, which can make a gap far too narrow.", "Magnetism: undecided, since r²SCANh can't rank its best parallel and opposed orders. The results here are for the one that is ferromagnetic, with a net moment of 12.00 μB per formula unit (μ₀M = 0.592 T). The moments within atomic spheres, whose radii are about 0.4 of each atom's shortest bond and so grow with it, are Eu 5.92 μB. r²SCAN searched the magnetic orders from ten collinear starts, and its best with opposed spins was then relaxed in r²SCANh, as were parallel spins. In r²SCANh it lies 0.1 meV per Eu below them, which is too little to rank them. In r²SCAN itself, the best order with opposed spins lies 0.3 meV per Eu above parallel spins.", "r²SCAN had relaxed the crystal to 13.98 Å³ per atom.", "Band gap (r²SCANh): 2.21 eV, indirect, from a point near k = (0.66, 0, −0.09) to a point near k = (0.46, 0.04, −0.32). At their nearest, the two edges' k-points lie 0.25 Å⁻¹ apart. Both edges belong to the majority spin. The least direct gap within one spin is 2.22 eV, at a point near k = (0.67, 0, 0). On this structure r²SCAN's gap is 0.64 eV, from a point near k = (0.66, 0, −0.09) to a point near k = (0.43, 0, −0.47), and its least direct gap within one spin is 0.66 eV. Here k is in the reciprocal axes of the conventional cell."], "on_the_method": {"caveats": ["A moment of about 6 μB marks Eu as trivalent, or nearly so. The real trivalent ion has no moment in its ground state, since its orbital moment, which is left out here, cancels its spin. Functionals also tend to put its one empty majority-spin 4f level too low, which can make a gap far too narrow."]}}, "run_times": {"this_calculation": ["The learned potential PET-OMat, first guess at the structure, which DFT may not use (34 atoms): 14 s on 4 vCPUs (Intel Xeon).", "r²SCAN single point, 20 runs (spin-polarised): from 39 s (34 atoms, 30 k-points, light settings) to 4.5 min (34 atoms, 96 k-points) on 16 vCPUs, summing to 40 min.", "r²SCAN single point (34 atoms, 8 k-points, spin-polarised): 74 s on 4 vCPUs (AMD EPYC).", "r²SCAN relaxation (34 atoms, 45 k-points, spin-polarised, 10 steps): 7.8 min on 16 vCPUs (AMD EPYC).", "r²SCANh single point, 3 runs (34 atoms, spin-polarised): from 5.2 min (8 k-points) to 11 min (18 k-points) on 16 vCPUs, summing to 24 min.", "r²SCANh single point, 2 runs (68 atoms, 4 k-points, spin-polarised): 12 to 15 min each on 32 vCPUs (AMD EPYC).", "PBEsol+U single point, 4 runs (spin-polarised): from 21 s (34 atoms, 9 k-points) to 84 s (68 atoms, 4 k-points) on 4 vCPUs (AMD EPYC), summing to 3.5 min.", "PBEsol+U search for the lowest filling of the orbitals (34 atoms, 9 k-points, spin-polarised, light settings): 2.4 min on 4 vCPUs (AMD EPYC).", "PBEsol+U search for the lowest filling of the orbitals (68 atoms, 4 k-points, spin-polarised, light settings): 6.1 min on 16 vCPUs (Intel Xeon).", "r²SCANh relaxation (68 atoms, 4 k-points, spin-polarised, 7 steps): 61 min on 32 vCPUs (AMD EPYC).", "r²SCANh relaxation (34 atoms, 8 k-points, spin-polarised, 7 steps): 84 min on 16 vCPUs (Intel Xeon).", "r²SCAN single point with band energies, 2 runs (34 atoms, 96 k-points, spin-polarised): 3.9 min (bands at 118 k-points) and 4.0 min (bands at 35 k-points) on 16 vCPUs.", "r²SCANh single point with band energies (34 atoms, 18 k-points, bands at 3 k-points, spin-polarised): 10 min on 16 vCPUs (AMD EPYC).", "Together these used 96 vCPU-hours."]}}